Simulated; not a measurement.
{"formula": "Sr2Ta2O7", "space_group": "C2/m", "property": "refractive index and optical absorption", "method": {"name": "r²SCAN by independent particles, moved to HSE06's gap, without excitons, local fields, phonons or spin–orbit coupling", "program": "dft", "known_error": "In our tests on 54 crystals with direct gaps over 1.2 eV, it missed the refractive index measured below the gap by 3% on average, while Abbe numbers were about a quarter too high, and absorption near the edge was often only half the measured."}, "notes": ["The onsets share the error of HSE06's gap. In our tests on 35 oxides of early transition metals to which it gave over 4 eV, HSE06's gap was always wider than the measured one, mostly an edge of absorption, by 1.0 eV on average.", "Coordinates of k are in the reciprocal axes of the conventional cell.", "The remaining notes are on the crystal's structure and ground state.", "In a wide-gap oxide of Ti, V, Nb, Ta, Mo or W, the gap in r²SCAN is typically 0 to 15% below the measured edge of absorption, by our tests."], "caution": "The crystal's structure or ground state is in some doubt; see the notes after the results.", "structure": {"cell": {"a": 6.824, "b": 10.348, "c": 5.676, "beta": 101.97}, "sites": [["Sr", "4g", 0, 0.3138, 0], ["Ta", "4i", 0.2509, 0, 0.3928], ["O", "2c", 0, 0, 0.5], ["O", "4i", 0.4347, 0, 0.6979], ["O", "8j", 0.2231, 0.1491, 0.213]], "relaxed_in": "r²SCAN", "starting_structure": "a calculated one from the Alexandria database"}, "values": {"refractive_index_at_long_wavelengths": 1.77, "electronic_permittivity": 3.12, "refractive_index_at_589_nm": 1.79, "refractive_index_at_589_nm_by_polarisation": {"perpendicular to the bc plane": 1.77, "along c": 1.79, "along b": 1.82}, "birefringence_at_long_wavelengths": 0.043, "birefringence_at_589_nm": 0.044, "abbe_number": 43, "onset_of_direct_absorption_at_1_per_μm_eV": 6.35, "onset_above_band_gap_eV": 0.22, "onset_of_direct_absorption_at_10_per_μm_eV": 6.4, "direct_absorption_at_589_nm_per_μm": 0, "efficiency_of_an_ideal_solar_cell_0.5_μm_thick_by_direct_absorption_percent": 0.0}, "ground_state": {"method": "r²SCAN", "program": "dft", "energy_above_hull_meV_per_atom": 109, "magnetic_order": "none"}, "notes_on_the_results": {"notes": ["Every transition is moved up by 1.11 eV, which makes the least direct gap 6.35 eV, as in HSE06. The band gap in HSE06 is 6.13 eV, and without phonons nothing is absorbed between the two.", "The transition across r²SCAN's least direct gap, at the zone-boundary point k = (0.5, 0.5, −0.5), is allowed: its Kane energy 2|p|²/m is 1.08 eV, as a mean over polarisations.", "Some polarisation reaches 1 per μm at 6.35 eV, and at 6.43 eV all of them do, a spread of 0.08 eV. The first polarisation lies at 24° from a and the last at 32° from c, 87° apart.", "Up to 13 eV, the mean ε₂, smoothed, has peaks of 3.6 at 6.8 eV, 3.5 at 8.0 eV, 4.7 at 9.0 eV and 4.6 at 10.8 eV.", "The remaining notes are on the crystal's structure and ground state.", "The crystal lies 109 meV per atom above another structure of this formula, one from the Materials Project in space group Cmc2_1."]}, "run_times": {"this_property": ["HSE06 single point with band energies (11 atoms, 30 k-points, bands at 9 k-points): 16 s on 16 vCPUs (AMD EPYC).", "r²SCAN single point with independent-particle optics, 2 runs (11 atoms, 96 k-points): 16 s (1 k-point for the optics, 44 empty bands) and 2.7 min (60 empty bands) on 4 vCPUs (AMD EPYC).", "Together these used 16 vCPU-minutes."]}}